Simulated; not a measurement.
{"formula": "Zn2V2O7", "space_group": "P-1", "property": "surface energy and band edges", "of": {"face": "(-1 1 2)", "termination": "O, with O at 0.49 Å and O at 1.37 Å beneath it as cut"}, "method": {"name": "r²SCAN on a slab", "program": "dft"}, "notes": ["The cut isn't flat, but goes round some atoms.", "The cut breaks 11.7 Zn–O (1.96 to 2.07 Å) bonds per nm², for the two new faces together.", "The slab is bare and stoichiometric. A learned potential (PET-OMat) chose its cut and starting positions, from which r²SCAN relaxed it.", "The remaining notes are on the crystal's structure and ground state.", "In our tests on thirteen oxides of pentavalent V, the gap in r²SCAN was from 13% narrower than the measured one to 30% wider, and more often wider."], "caution": "Some of these results are doubtful; see the notes after them.", "values": {"surface_energy_J_per_m2": null, "ionisation_energy_eV": null, "electron_affinity_eV": null}, "structure": {"cell": {"a": 5.09, "b": 5.434, "c": 10.569, "alpha": 102.1, "beta": 100.43, "gamma": 102.3}, "sites": [["Zn", "2i", 0.0377, 0.2878, 0.0758], ["Zn", "2i", 0.3825, 0.2363, 0.392], ["V", "2i", 0.012, 0.3942, 0.631], ["V", "2i", 0.4277, 0.1791, 0.8567], ["O", "2i", 0.1232, 0.3843, 0.2728], ["O", "2i", 0.206, 0.8994, 0.4276], ["O", "2i", 0.2167, 0.0703, 0.9535], ["O", "2i", 0.2451, 0.4819, 0.5284], ["O", "2i", 0.2629, 0.6189, 0.0471], ["O", "2i", 0.2593, 0.354, 0.7599], ["O", "2i", 0.4796, 0.9266, 0.7567]], "relaxed_in": "r²SCAN", "starting_structure": "a guess, made by putting other elements into another crystal's structure, and relaxing or resizing it with learned potentials", "slab": {"atoms": 88, "thickness_A": 12.6, "surface_cell": {"a": 6.61, "b": 13.28, "gamma": 78.0}}}, "ground_state": {"method": "r²SCAN", "program": "dft", "energy_above_hull_meV_per_atom": 13, "magnetic_order": "none"}, "notes_on_the_results": {"notes": ["More than 3.5 Å below the face, neighbouring atoms move 0.6 Å against each other as the slab relaxes, so it may no longer be a piece of this crystal. So its figures are unreliable, and none is given as a value.", "The remaining notes are on the crystal's structure and ground state.", "The crystal lies 13 meV per atom above another structure of this formula, one from the Materials Project in space group C2/c."], "on_the_method": {"known_error": "None applies, since it gives no value."}}, "run_times": {"this_property": ["The learned potential PET-OMat, first guess at the structure, which DFT may not use (22 atoms): 11 s on 4 vCPUs (AMD EPYC).", "The learned potential PET-OMat, screening and relaxations of candidate slabs, 4 runs: from 2.8 min (at most 128 atoms, 1 face) to 16 min (at most 128 atoms, 18 faces) on 16 vCPUs (AMD EPYC), summing to 28 min.", "r²SCAN relaxation in a fixed cell, 7 runs (cell with vacuum): from 23 s (44 atoms, 12 k-points, 7 steps) to 90 s (88 atoms, 6 k-points, 11 steps) on 16 vCPUs (AMD EPYC), summing to 5.1 min.", "r²SCAN single point, 11 runs: from 7 s (22 atoms, 64 k-points) to 51 s (88 atoms, 8 k-points, cell with vacuum) on 16 vCPUs, summing to 4.2 min.", "r²SCAN single point, 2 runs (22 atoms): 11 s (48 k-points) and 12 s (40 k-points) on 4 vCPUs (AMD EPYC).", "r²SCAN single point with band energies, 4 runs: from 8 s (22 atoms, 50 k-points, bands at 1 k-point) to 81 s (88 atoms, 8 k-points, bands at 22 k-points, cell with vacuum) on 16 vCPUs, summing to 3.4 min.", "r²SCAN single point with band energies (22 atoms, 32 k-points, bands at 1 k-point): 9 s on 4 vCPUs (AMD EPYC).", "HSE06 single point with band energies (22 atoms, 50 k-points, bands at 7 k-points): 31 s on 16 vCPUs (AMD EPYC).", "HSE06 single point, 3 runs (cell with vacuum): from 58 s (44 atoms, 9 k-points) to 1.7 min (66 atoms, 6 k-points) on 16 vCPUs (AMD EPYC), summing to 3.8 min.", "Together these used 12 vCPU-hours.", "These runs were for 4 cuts of its faces together."]}}